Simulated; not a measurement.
{"formula": "Gd3CCl3", "space_group": "I4_132", "property": "orbital make-up of the electronic states", "method": {"name": "r²SCAN, with Löwdin's projections of the states", "program": "our DFT code", "known_error": "In our tests on 61 crystals, our DFT code and VASP agreed within 0.05 eV on a centre and 1 point on a share nine times in ten, but another choice of orbitals often changes a share by 10 to 60% of itself, and typically moves a centre by 0.1 eV, or by 0.3 for an early metal's d and 0.7 for a metal's p."}, "notes": ["Our DFT code projects the states on free atoms' orbitals, made orthogonal by Löwdin's method, and our own script averages over energy, so counts and shares are approximate.", "A shell's centre is the mean energy of the middle 80% of its filled states, over all its element's atoms, and its marks are the means around their 10% and 90% points. Its count includes its share of the bonds, so a formally empty shell has one too.", "r²SCAN puts Gd's filled 4f states about 3 eV too high, and its empty ones too low.", "Energies are from the Fermi level, and states are counted down to −12 eV, or −17 for Gd 5d, C 2p and Cl 3p. A shell may have gaps between its marks, so its centre is a mean and needn't be a level. Weight in a distant band can pull a mark far out, and the centre too.", "Densities of states are of both spins, and are converged to about 5%, except beside narrow peaks and in dips. Those at the Fermi level are averaged over about 0.1 eV, so beside a steep edge they take in its tail.", "The rest of the states lies in shells that aren't named, such as most elements' outer s, or in no orbital, as between the atoms. Most metals' empty p shells aren't projected on, so their neighbours' counts and shares take in part of that weight.", "The d shell of Gd is wide enough to take in part of the neighbours' states, so its weight in the filled states and at the Fermi level can be too high.", "These states are calculated without spin–orbit coupling, which would split Gd 4f.", "The remaining notes are on the crystal's structure and ground state.", "Without a U, r²SCAN can turn an insulating oxide or halide with moments into a metal.", "r²SCAN can choose the wrong magnetic order in a metal."], "caution": "The crystal's structure or ground state is in some doubt; see the notes after the results.", "structure": {"cell": {"a": 10.79}, "sites": [["Gd", "24g", 0.125, 0.1073, 0.3573], ["C", "8a", 0.125, 0.125, 0.125], ["Cl", "24h", 0.125, 0.3823, 0.8677]], "relaxed_in": "r²SCAN", "starting_structure": "a measured one from the Crystallography Open Database"}, "values": {"filled_shells": {"Gd 5d": {"electrons_per_atom": 1.9, "centre_eV": -3.45, "lower_mark_eV": -8.2, "upper_mark_eV": -0.5}, "Gd 4f": {"electrons_per_atom": 7.1, "centre_eV": -5.8, "lower_mark_eV": -6.1, "upper_mark_eV": -5.6}, "C 2p": {"electrons_per_atom": 3.3, "centre_eV": -2.62, "lower_mark_eV": -3.2, "upper_mark_eV": -2.1}, "Cl 3p": {"electrons_per_atom": 5.3, "centre_eV": -6.59, "lower_mark_eV": -7.4, "upper_mark_eV": -5.6}}, "states_at_the_fermi_level_per_eV_per_atom": 0.24, "mean_states_per_eV_per_atom_in_ranges_from_the_fermi_level": {"−1.5 to 0 eV": 0.19, "−0.3 to 0 eV": 0.21, "0 to 0.3 eV": 0.32, "0 to 1.5 eV": 2.12}, "shares_at_the_fermi_level_percent": {"Gd 5d": 77, "Gd 4f": 9, "Cl 3p": 5, "C 2p": 5, "the rest": 4}, "states_at_the_fermi_level_per_eV_per_atom_of_its_element": {"Gd 5d": 0.42, "Gd 4f": 0.053, "C 2p": 0.076, "Cl 3p": 0.028}}, "ground_state": {"method": "r²SCAN", "program": "our DFT code", "energy_above_hull_meV_per_atom": 0, "magnetic_order": "ferrimagnetic"}, "notes_on_the_results": {"notes": ["Within 1.5 eV of the Fermi level the density of states, per eV and atom and averaged over about 0.1 eV, is highest (7.78) at +1.30 eV. It stays above half of that from +1.12 to +1.43 eV. Unaveraged, it is under 0.002, as in a gap or a very light band, from about −2.03 to −1.43 eV.", "The remaining notes are on the crystal's structure and ground state.", "Learned potentials relaxed some other structures of this formula and put them higher, and DFT didn't calculate them, so one may still be lower.", "Its opposed Gd moments are equal, as in an antiferromagnet, and it counts as ferrimagnetic only because the cell that was calculated lacks the symmetry that relates their sites in the structure that is given.", "In its magnetic order, a distortion shifts atoms by up to 0.03 Å, which is averaged out in the structure that is given."]}, "run_times": {"this_property": ["Our DFT code, r²SCAN single point with density of states (28 atoms, 5×5×5 k-mesh, 9×9×9 k-mesh for the density of states, spin-polarised): 10 min on 16 vCPUs (AMD EPYC)."]}}